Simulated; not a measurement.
{"formula": "Fe2As2O7·2H2O", "space_group": "P2_1/c", "property": "relaxed structure and formation energy", "method": {"name": "r²SCAN+U (U = 2.5 eV on Fe)", "program": "dft", "known_error": "On oxides and halides with a U in our tests, it missed measured formation enthalpies by 0.03 eV per atom and volumes by 1% on average. Its competing phases and elements may have used any of our builds. Put on one zero, their energies agreed within 0.13 meV per atom in nine of ten, but about one magnetic run in fifty ended in another state."}, "notes": ["The hull is built from a list of measured and predicted phases of these elements, in the same method. Most of those were relaxed by a learned potential and then loosely by DFT, which in a few left the potential's cell as it was.", "The energies of the metals with a U, and of O₂, F₂ and Cl₂, each have a shift that is fitted to measured formation enthalpies.", "The formation energy leaves out zero-point energy, which matters with so much hydrogen.", "A label such as Fe1 counts that element's sites, in the structure's order.", "Our list of phases has no other structure of this formula, so none was compared.", "Its gap is called direct or indirect in the zone of the magnetic cell, which is twice as large as the crystal's primitive cell and folds its bands.", "In our tests on oxides, the gap in r²SCAN with a U missed measured ones by 0.5 eV on average, and was about as often too wide as too narrow.", "r²SCAN+U can choose the wrong magnetic order, or give one to a crystal that really has none."], "caution": "Some of these results are doubtful; see the notes after them.", "values": {"formation_energy_eV_per_atom": -1.384, "energy_above_hull_meV_per_atom": 13, "band_gap_eV": 1.89, "gap_is_direct": true, "least_direct_gap_eV": 1.89, "density_g_per_cm3": 3.73, "volume_Å3_per_atom": 10.71, "magnetic_order": "antiferromagnetic", "kind_of_order_is_decided_in_this_method": true, "net_moment_μB_per_formula_unit": 0.0, "dimensions_of_bonding": 3, "is_polar": false, "nearest_neighbours_Å": {"H–O": 0.97, "As–O": 1.66, "Fe–O": 2.04}, "neighbours": {"Fe1 and Fe2": "6 O at 2.04 to 2.21 Å [FeO₆ octahedron, angles 79 to 112°]", "H1, H2 and H4": "1 O at 0.97 to 0.98 Å, facing 1 O at 1.77 to 1.97 Å (O–H···O 153 to 174°)", "H3": "1 O at 0.97 Å, facing 1 O at 2.67 Å (O–H···O 138°)", "As1 and As2": "4 O at 1.66 to 1.76 Å [AsO₄ tetrahedron, angles 101 to 119°]", "O1 and O9": "2 H at 0.97 to 0.98 Å (105 to 106° apart) and 1 Fe at 2.14 to 2.17 Å", "O2, O4, O7 and O8": "1 As at 1.68 to 1.69 Å and 2 Fe at 2.12 to 2.21 Å", "O3 and O5": "1 As at 1.66 to 1.67 Å and 1 Fe at 2.04 to 2.05 Å (As–O–Fe 126 to 127°)", "O6": "2 As at 1.76 Å (120° apart)"}, "shortest_distances_of_other_pairs_Å": {"Fe–Fe": 3.3}, "lowest_mixture_of_other_formulas": [{"formula": "FeAsO4·2H2O", "space_group": "Pbca", "share_of_atoms": 0.513, "formation_energy_eV_per_atom": -1.339}, {"formula": "Fe3(AsO4)2(OH)2", "space_group": "P-1", "share_of_atoms": 0.182, "formation_energy_eV_per_atom": -1.501, "structure_is_from": "our own calculations"}, {"formula": "FeO(OH)", "space_group": "Pnma", "share_of_atoms": 0.171, "formation_energy_eV_per_atom": -1.488, "structure_is_from": "the Materials Project"}, {"formula": "As2O3", "space_group": "P2_1/c", "share_of_atoms": 0.134, "formation_energy_eV_per_atom": -1.354, "structure_is_from": "the Materials Project"}], "energy_above_that_mixture_meV_per_atom": 13}, "measured": ["Measured at 120 K: a = 6.611 Å, b = 14.374 Å, c = 9.576 Å and β = 127.55° (Wiggin et al., Dalton Transactions, 2007; COD 7005531). The relaxed volume is 1.0% larger. In the measured cell, the relaxed fractional coordinates put every atom but H within 0.08 Å of its measured place, and every H within 0.38 Å. A measured place of H is often rough, above all where it was found with X-rays, which hardly see H and put it too near the atom that it is bonded to.", "Measured: volume 10.61 Å³/atom (120 K, diffraction)."], "structure": {"cell": {"a": 6.665, "b": 14.438, "c": 9.544, "beta": 127.51}, "sites": [["Fe", "4e", 0.1777, 0.1135, 0.416], ["Fe", "4e", 0.3029, 0.7462, 0.8508], ["H", "4e", 0.0339, 0.5519, 0.703], ["H", "4e", 0.1374, 0.0278, 0.7415], ["H", "4e", 0.3775, 0.6046, 0.5396], ["H", "4e", 0.444, 0.1769, 0.8185], ["As", "4e", 0.1331, 0.185, 0.0672], ["As", "4e", 0.3847, 0.5814, 0.1473], ["O", "4e", 0.0276, 0.4996, 0.2654], ["O", "4e", 0.0419, 0.2003, 0.1957], ["O", "4e", 0.0996, 0.6564, 0.6411], ["O", "4e", 0.1872, 0.6499, 0.1538], ["O", "4e", 0.3007, 0.0292, 0.6253], ["O", "4e", 0.318, 0.0834, 0.1425], ["O", "4e", 0.3301, 0.2288, 0.6019], ["O", "4e", 0.4464, 0.6254, 0.0143], ["O", "4e", 0.4875, 0.6558, 0.5623]], "relaxed_in": "r²SCAN+U (U = 2.5 eV on Fe)", "before_relaxation": {"source": "a measured one from the Crystallography Open Database", "space_group": "P2_1/c", "cell": {"a": 6.611, "b": 14.374, "c": 9.576, "beta": 127.55}, "sites": [["Fe", "4e", 0.1764, 0.1136, 0.4151], ["Fe", "4e", 0.3069, 0.7463, 0.8524], ["H", "4e", 0.026, 0.538, 0.693], ["H", "4e", 0.124, 0.028, 0.757], ["H", "4e", 0.392, 0.613, 0.552], ["H", "4e", 0.401, 0.175, 0.831], ["As", "4e", 0.1265, 0.1849, 0.0644], ["As", "4e", 0.3887, 0.5811, 0.1497], ["O", "4e", 0.0209, 0.5005, 0.2652], ["O", "4e", 0.0419, 0.2037, 0.1951], ["O", "4e", 0.1099, 0.6554, 0.6411], ["O", "4e", 0.1912, 0.6498, 0.1575], ["O", "4e", 0.304, 0.0299, 0.6257], ["O", "4e", 0.3124, 0.0833, 0.1426], ["O", "4e", 0.3221, 0.2302, 0.5922], ["O", "4e", 0.4476, 0.6253, 0.0162], ["O", "4e", 0.4934, 0.6547, 0.5639]]}}, "notes_on_the_results": {"notes": ["DFT reaches this structure both by itself and after a learned potential has taken the relaxation's first steps. No distortion of lower symmetry was looked for, except any that an order of spins or orbitals brings, so the crystal may be unstable against one.", "Through its 6 O, each Fe shares edges with 2 Fe, and corners with 5 As. Through its 4 O, each As shares corners with 5 Fe and 1 As (As–O–As 120°).", "The formation energy is relative to Fe's fitted energy, H₂ molecules, black As (not its usual form) and O₂'s fitted energy.", "The relaxed crystal is itself among the listed phases, and the Materials Project or the COD lists a sample in its space group.", "Occupations of the d shells' natural orbitals, out of 1 for each spin, with U = 2.5 eV on Fe: Fe1, majority 1.00 × 3, 0.99 × 2 and minority 0.99, 0.11, 0.07, 0.03, 0.02; Fe2, majority 1.00 × 3, 0.99 × 2 and minority 0.99, 0.11, 0.07, 0.03 × 2.", "The electrons with a U may settle in several states, and this is the lowest that a search found in this cell."]}, "run_times": {"relaxation_and_ground_state": ["The learned potential PET-OMat, first guess at the structure, which DFT may not use (68 atoms): 29 s on 4 vCPUs (AMD EPYC).", "r²SCAN+U single point, 60 runs (spin-polarised): from 14 s (68 atoms, 8 k-points, light settings) to 3.6 min (136 atoms, 32 k-points) on 16 vCPUs, summing to 37 min.", "r²SCAN+U single point (68 atoms, 8 k-points, light settings): 28 s on 4 vCPUs (Intel Xeon).", "r²SCAN+U search for the lowest filling of the orbitals, 3 runs (spin-polarised, light settings): from 50 s (136 atoms, 3 k-points) to 2.9 min (68 atoms, 4 k-points) on 16 vCPUs (AMD EPYC), summing to 5.7 min.", "r²SCAN+U relaxation, 2 runs (68 atoms, spin-polarised, 8 steps): 71 s (8 k-points) and 82 s (18 k-points) on 16 vCPUs (AMD EPYC).", "r²SCAN+U single point with band energies, 2 runs (136 atoms, 32 k-points, spin-polarised): 2.6 min (bands at 5 k-points) and 2.9 min (bands at 28 k-points) on 16 vCPUs (AMD EPYC).", "Together these used 14 vCPU-hours."]}}